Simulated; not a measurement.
{"formula": "NaTl2InF6", "space_group": "Fm-3m", "property": "relaxed structure and formation energy", "method": {"name": "r²SCAN", "program": "our DFT code", "known_error": "On oxides and halides in our tests, it missed measured formation enthalpies by 0.07 eV per atom and volumes by 1% on average. Its competing phases and elements may have used any of our builds. Put on one zero, their energies agreed within 0.13 meV per atom in nine of ten, but about one magnetic run in fifty ended in another state."}, "notes": ["A learned potential took the relaxation's first steps, and DFT finished it. No distortion of lower symmetry was looked for, except any that an order of spins or orbitals brings, so the crystal may be unstable against one.", "The values with spin–orbit coupling rest on a further run, with no atom moved. All the others leave it out. In our tests on six compounds, our DFT code and VASP differed by 0.01 eV per atom on average in the coupling's effect on the formation energy.", "The hull is built from a list of measured and predicted phases of these elements, in the same method. Most of those were relaxed by a learned potential and then loosely by DFT, which in a few left the potential's cell as it was.", "Without spin–orbit coupling, which lowers free atoms of Tl, Pb, Bi and Po, the cohesive energy is too high.", "The formation energy is relative to bcc Na, hcp Tl, tetragonal In and F₂ molecules.", "Our list of phases has no other structure of this formula, so none was compared.", "The relaxed crystal is itself among the listed phases, one from the Materials Project.", "Without spin–orbit coupling, the gap in r²SCAN of a halide of Tl or Pb is typically about 10% too narrow.", "With spin–orbit coupling a gap in r²SCAN is usually too narrow, so it needn't be nearer the real one than the gap without."], "structure": {"cell": {"a": 8.649}, "sites": [["Na", "4a", 0, 0, 0], ["Tl", "8c", 0.25, 0.25, 0.25], ["In", "4b", 0.5, 0.5, 0.5], ["F", "24e", 0.2598, 0, 0]], "relaxed_in": "r²SCAN", "before_relaxation": {"source": "a calculated one from the Materials Project", "space_group": "Fm-3m", "cell": {"a": 8.834}, "sites": [["Na", "4a", 0, 0, 0], ["Tl", "8c", 0.25, 0.25, 0.25], ["In", "4b", 0.5, 0.5, 0.5], ["F", "24e", 0.2609, 0, 0]]}}, "values": {"formation_energy_eV_per_atom": -2.55, "energy_above_hull_meV_per_atom": 0, "cohesive_energy_eV_per_atom": 3.84, "band_gap_eV": 4.77, "gap_is_direct": true, "least_direct_gap_eV": 4.77, "density_g_per_cm3": 6.78, "volume_Å3_per_atom": 16.18, "magnetic_order": "none", "formation_energy_with_spin_orbit_eV_per_atom": -2.508, "band_gap_with_spin_orbit_eV": 4.58, "least_direct_gap_with_spin_orbit_eV": 4.58, "dimensions_of_bonding": 3, "is_polar": false, "nearest_neighbours_Å": {"In–F": 2.08, "Na–F": 2.25, "Tl–F": 3.06}, "neighbours": {"Na": "6 F at 2.25 Å [NaF₆ octahedron]", "Tl": "12 F at 3.06 Å [TlF₁₂ cuboctahedron]", "In": "6 F at 2.08 Å [InF₆ octahedron]", "F": "1 In at 2.08 Å, 1 Na at 2.25 Å and 4 Tl at 3.06 Å"}, "shortest_distances_of_other_pairs_Å": {"Na–Tl": 3.75, "Tl–In": 3.75}, "lowest_mixture_of_other_formulas": [{"formula": "Tl2InF5", "space_group": "C2/c", "share_of_atoms": 0.533, "formation_energy_eV_per_atom": -2.404, "structure_is_by_analogy": true}, {"formula": "Na3InF6", "space_group": "P2_1/c", "share_of_atoms": 0.333, "formation_energy_eV_per_atom": -2.945, "structure_is_from": "the Materials Project"}, {"formula": "TlF", "space_group": "Pbcm", "share_of_atoms": 0.133, "formation_energy_eV_per_atom": -1.882, "structure_is_from": "the Materials Project"}], "energy_above_that_mixture_meV_per_atom": -35}, "notes_on_the_results": {"notes": ["Through its 6 F, Na shares faces with 8 Tl, and corners with 6 In. Through its 12 F, Tl shares faces with 4 Na, 6 Tl and 4 In, and corners with 12 Tl. Through its 6 F, In shares faces with 8 Tl, and corners with 6 Na.", "No moments survive from a start with parallel spins.", "The band gap is direct, at X."]}, "run_times": {"relaxation_and_ground_state": ["Our DFT code, r²SCAN single point, 2 runs (10 atoms, 4×4×4 k-mesh): 4 s and 6 s (spin-polarised) on 4 vCPUs (Intel Xeon).", "Our DFT code, r²SCAN relaxation, 2 runs (10 atoms): 7 s (4×4×4 k-mesh, 6 steps) and 10 s (6×6×6 k-mesh, 2 steps) on 4 vCPUs.", "Our DFT code, r²SCAN single point with band energies, 3 runs (10 atoms, 4×4×4 k-mesh): from 5 s (bands at 12 k-points) to 6 s (bands at 32 k-points) on 4 vCPUs, summing to 16 s.", "Our DFT code, r²SCAN+SOC single point with band energies (10 atoms, 4×4×4 k-mesh, bands at 8 k-points): 12 s on 4 vCPUs (Intel Xeon).", "Our DFT code, r²SCAN+SOC single point with band energies (10 atoms, 4×4×4 k-mesh, with a search for the band edges over many further k-points): 7 s on 16 vCPUs (AMD EPYC).", "Together these used 5.5 vCPU-minutes."]}}